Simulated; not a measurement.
{"formula": "As2Se3", "space_group": "P2_1/c", "property": "a dopant's or impurity's charge states, levels and formation energy", "of": {"defect": "interstitial Au"}, "series": ["Guests between the atoms in As2Se3 (P2_1/c)", "Au between the atoms in different crystals"], "results": {"r²SCAN+rVV10": {"method": {"name": "r²SCAN+rVV10 supercell at one k-point, searched from several starting structures in PBEsol, with more supplied afterwards, corrected for its size, and set against HSE06's band edges, with the energies of the states that are stable or nearly so from a larger supercell of 120 atoms at four k-points", "program": "VASP 6.6.1 for the supercells and the alignment of the band edges, and our DFT code for the host's permittivities, gap in HSE06 and competing phases, with our own scripts for the search, the relaxations and the size correction", "known_error": "As it's run here, against 10 measured levels of interstitials (all in Si or Ge), this method was 0.08 eV off on average, or 7% of the gap (18% at worst), where guessing mid-gap is 27% off. Any that it didn't find in the gap (2) count as at its edge. That passed our mark. As it's run here, against 33 measured levels of 4d and 5d metals on a site (21 in Si or Ge), this method was 0.18 eV off on average, or 14% of the gap (35% at worst), and mostly too high, where guessing mid-gap is 26% off. Any that it didn't find in the gap (5) count as at its edge. That passed our mark. The tests of the method as it's run here weren't blind: the calculation, and our rules for which values count, were refined after results on those cases had been seen, though nothing was fitted to them. Formation energies were checked only for 8 interstitial 3d metals in Si, and were 0.43 eV (16%) from measured ones on average, and mostly too low.", "formation_energies": "They are VASP's, all raised by 0.02 eV, which is our DFT code's difference from it on single points at a charge of +1, each with its own elements. That is because VASP's PAW files here are lighter."}, "values": {"host_band_gap_in_HSE06_eV": 2.0, "stable_charges": [3, 2, 1, -1, -3], "further_charges_may_be_stable": true, "transition_levels": [{"charges": "+3/+2", "above_valence_band_eV": 0.07, "below_conduction_band_eV": 1.93}, {"charges": "+2/+1", "above_valence_band_eV": 0.14, "below_conduction_band_eV": 1.86}, {"charges": "+1/-1", "above_valence_band_eV": 1.45, "below_conduction_band_eV": 0.55}, {"charges": "-1/-3", "above_valence_band_eV": 1.77, "below_conduction_band_eV": 0.23}], "formation_energy_with_fermi_level_at_valence_band_top_eV": {"+3": -0.33, "+2": -0.26, "+1": -0.12, "0": 1.65, "-1": 2.78, "-2": 4.88, "-3": 6.32}, "formation_energy_with_fermi_level_in_mid_gap_eV": 0.88, "growth_for_these_energies": {"favours_the_defect": "most", "chemical_potentials_from_elements_at_0_K_eV": {"Au": -0.04}, "in_equilibrium_with": ["solid AuSe from the Materials Project", "solid AuAsSe from our own calculations"]}, "unpaired_electrons": {"+3": 0, "+2": 1, "+1": 0, "-1": 0, "-3": 0}}, "bader_charges": {"method": "Bader's partition of r²SCAN+rVV10's density in our DFT code, on VASP's structures and spins, in units of e. They are usually much smaller than formal charges.", "by_the_cell's_charge": {"+3": {"guest": 0.21, "nearest_neighbours": [{"element": "Se", "count": 6, "mean_charge": -0.25, "in_the_perfect_crystal": -0.34}]}, "+2": {"guest": 0.18, "nearest_neighbours": [{"element": "Se", "count": 6, "mean_charge": -0.28, "in_the_perfect_crystal": -0.34}]}, "+1": {"guest": -0.01, "nearest_neighbours": [{"element": "As", "count": 1, "mean_charge": 0.54, "in_the_perfect_crystal": 0.55}, {"element": "Se", "count": 2, "mean_charge": -0.27, "in_the_perfect_crystal": -0.36}]}, "−1": {"guest": -0.13, "nearest_neighbours": [{"element": "As", "count": 1, "mean_charge": 0.45, "in_the_perfect_crystal": 0.55}, {"element": "Se", "count": 1, "in_the_perfect_crystal": -0.39}]}, "−3": {"guest": -0.05, "nearest_neighbours": [{"element": "Se", "count": 2}]}}}, "second_code": {"method": "Our DFT code repeated the stable states in r²SCAN+rVV10 as single points on VASP's structures and spins, with its own PAW files and its own energies of the elements. It then searched each for a lower electronic state, with the spin free and the atoms held. The structures, the band edges, any change in a larger supercell and any hydrogen-like estimate are taken from the first calculation, so those aren't checked.", "levels_above_valence_band": {"(+3/+2)": {"VASP_eV": 0.07, "dft_eV": 0.07, "difference_as_percent_of_the_gap": 0.1}, "(+2/+1)": {"VASP_eV": 0.14, "dft_eV": 0.15, "difference_as_percent_of_the_gap": 0.5}, "(+1/−1)": {"VASP_eV": 1.45, "dft_eV": 1.46, "difference_as_percent_of_the_gap": 0.6}, "(−1/−3)": {"VASP_eV": 1.77, "dft_eV": 1.78, "difference_as_percent_of_the_gap": 0.9}}, "formation_energy_from_the_elements_in_mid_gap": {"VASP_eV": 0.81, "dft_eV": 0.84, "difference_as_percent": 3.1}, "search_by_charge": {"+3": "It found no state more than 0.05 eV lower.", "+2": "It found no state more than 0.05 eV lower.", "+1": "It found no state more than 0.05 eV lower.", "−1": "It found no state more than 0.05 eV lower.", "−3": "It found no state more than 0.05 eV lower."}}, "g0w0": {"method": "Our DFT code ran G₀W₀ from r²SCAN, without spin–orbit coupling, on the host's own cell, with a k-mesh of 4×2×2, and on the defect's closed shells, with the supercell's 60 sites and one k-point. A closed shell's quasiparticle gives the level with the atoms held, and our own code corrects that for the cell's size, taking its charge as a point. VASP's energy of the relaxation that follows is added where an electron leaves, and subtracted where one arrives. A level that takes several electrons at once is the mean of its steps. These levels weren't converged in the cell's size or checked against measurements, and a d or f level can depend strongly on the functional from which G₀W₀ starts.", "host's_gap_eV": 2.13, "levels": {"(+3/+2)": {"r²SCAN+rVV10's_level_as_percent_of_HSE06's_gap": 4, "G₀W₀'s_level_above_its_valence_band_eV": -0.02, "as_percent_of_its_gap": -1, "steps": [{"from_charge": 3, "to_charge": 2, "G₀W₀'s_level_with_the_atoms_held_eV": 0.24, "r²SCAN+rVV10's_relaxation_energy_eV": 0.2, "change_in_a_larger_supercell_eV": -0.06}]}, "(+2/+1)": {"r²SCAN+rVV10's_level_as_percent_of_HSE06's_gap": 7, "no_value_in_G₀W₀": "Some of the charge went to a band."}}}}, "HSE06": {"method": {"name": "HSE06 supercell at one k-point, with the atoms relaxed from where r²SCAN+rVV10 left them after a search in PBEsol, and from the structures that were supplied afterwards, and corrected for its size, with r²SCAN+rVV10's changes of energy in a larger supercell of 120 atoms at four k-points", "program": "Our DFT code, after the semilocal runs in VASP 6.6.1, with our own scripts for the search, the relaxations and the size correction", "known_error": "As it's run here, against 9 measured levels of interstitials (all in Si or Ge), this method was 0.13 eV off on average, or 12% of the gap (28% at worst), where guessing mid-gap is 26% off. Any that it didn't find in the gap (2) count as at its edge. That missed our pass mark, since it lacked over a fifth of the levels. It gave no value for 1 more. As it's run here, against 33 measured levels of 4d and 5d metals on a site (21 in Si or Ge), this method was 0.12 eV off on average, or 10% of the gap (32% at worst), and mostly too high, where guessing mid-gap is 26% off. Any that it didn't find in the gap (6) count as at its edge. That passed our mark. The tests of the method as it's run here weren't blind: the calculation, and our rules for which values count, were refined after results on those cases had been seen, though nothing was fitted to them."}, "values": {"host_band_gap_eV": 2.04, "stable_charges": [3, 1, -1, -3], "further_charges_may_be_stable": true, "transition_levels": [{"charges": "+3/+1", "above_valence_band_eV": 0.02, "below_conduction_band_eV": 2.02}, {"charges": "+1/-1", "above_valence_band_eV": 1.57}, {"charges": "-1/-3", "above_valence_band_eV": 1.85, "below_conduction_band_eV": 0.18}]}}, "DD-RSH-CAM": {"method": {"name": "DD-RSH-CAM supercell at one k-point, with the atoms relaxed from where r²SCAN+rVV10 left them after a search in PBEsol, and from the structures that were supplied afterwards, and corrected for its size, with r²SCAN+rVV10's changes of energy in a larger supercell of 120 atoms at four k-points", "program": "Our DFT code, after the semilocal runs in VASP 6.6.1, with our own scripts for the search, the relaxations and the size correction", "known_error": "As it's run here, against 9 measured levels of interstitials (all in Si or Ge), this method was 0.23 eV off on average, or 20% of the gap (54% at worst), and mostly too high, where guessing mid-gap is 26% off. Any that it didn't find in the gap (2) count as at its edge. That missed our pass mark, since it lacked over a fifth of the levels. It gave no value for 1 more. As it's run here, against 31 measured levels of 4d and 5d metals on a site (21 in Si or Ge), this method was 0.17 eV off on average, or 13% of the gap (32% at worst), and mostly too high, where guessing mid-gap is 25% off. Any that it didn't find in the gap (6) count as at its edge. That passed our mark. It gave no value for 2 more. The tests of the method as it's run here weren't blind: the calculation, and our rules for which values count, were refined after results on those cases had been seen, though nothing was fitted to them."}, "values": {"host_band_gap_eV": 2.16, "stable_charges": [3, 2, 1, -1, -3], "further_charges_may_be_stable": true, "transition_levels": [{"charges": "+3/+2", "above_valence_band_eV": 0.01, "below_conduction_band_eV": 2.15}, {"charges": "+2/+1", "above_valence_band_eV": 0.02, "below_conduction_band_eV": 2.13}, {"charges": "+1/-1", "above_valence_band_eV": 1.65, "below_conduction_band_eV": 0.51}, {"charges": "-1/-3", "above_valence_band_eV": 1.92, "below_conduction_band_eV": 0.23}]}}}, "formation_energy_from_the_elements_in_mid_gap": {"about": "The guest comes from its element at 0 K, and any atom that it replaces returns to its own, so no compound limits their chemical potentials. The Fermi level is in the middle of HSE06's gap, and each method has its own lowest charge there. The elements have r²SCAN's structures and magnetic orders in each method, but for weak moments and moves worth under 0.05 eV, and any change that r²SCAN found in a larger supercell is added in each. Unless it's noted otherwise, the r²SCAN and rev-vdW-DF2 values are VASP's, shifted by our DFT code's difference from it on single points in r²SCAN. The HSE06 value comes from the same code and supercells as its levels, with no dispersion forces. The rev-vdW-DF2 value comes from single points in VASP on r²SCAN's structures and spins, at each charge within 0.5 eV of the lowest in r²SCAN. HSE06's and rev-vdW-DF2's formation energies haven't been checked against measurements.", "r²SCAN+rVV10": {"program": "VASP, shifted towards our DFT code", "charge": 1, "energy_eV": 0.84}, "HSE06": {"program": "our DFT code", "charge": 1, "energy_eV": 0.75, "by_charge_with_fermi_level_at_valence_band_top_eV": {"+3": -0.3, "+1": -0.27, "−1": 2.87, "−3": 6.57}}, "rev-vdW-DF2": {"program": "VASP, shifted towards our DFT code", "charge": 1, "energy_eV": 0.82}, "agreement": {"on_the_sign": "they agree", "spread_eV": 0.09, "spread_as_percent_of_the_mean_size": 11}}, "explaining_quantities": {"about": "These are for the first supercell, and the charges that came out stable, except those whose energy is only an estimate. Each functional relaxes from the last one's structure, and stops once it's predicted to gain under 8 meV more (16 in r²SCAN, after its first step), so distances may be a few hundredths of an Å off its own minimum, or still the last one's. One k-point can split bonds that should be equal, by as much as 6% for a soft centre in a narrow gap, and so a splitting of that size doesn't show a real distortion. A guest's move off its site may be false too. Orbitals are Kohn–Sham ones at the supercell's one k-point, which misses the band edges, and count from that functional's own valence-band top with no correction for the cell's charge, so they aren't transition levels. The nearest atoms needn't all be bonded.", "host_band_edges_on_r²SCAN+rVV10's_structure_with_the_mean_potentials_aligned": {"r²SCAN+rVV10": {"valence_band_top_eV": 0.0, "conduction_band_bottom_eV": 1.48}, "HSE06": {"valence_band_top_eV": -0.25, "conduction_band_bottom_eV": 1.75}}, "host_static_permittivity_in_r²SCAN_principal_values": [7.4, 12.0, 14.9], "r²SCAN+rVV10": {"moments_and_shares": "within VASP's atomic spheres", "by_charge": {"+3": {"nearest_atoms_Å": {"Se": [2.54, 2.54, 2.55, 2.56, 3.06, 3.07]}, "the_cell's_moment_μB": 0, "highest_filled_orbital": {"eV": -0.18, "percent_on_the_guest": 2}, "lowest_empty_orbital": {"eV": 0.57, "percent_on_the_guest": 25}}, "+2": {"nearest_atoms_Å": {"Se": [2.55, 2.55, 2.66, 2.66, 3.04, 3.04]}, "largest_move_of_a_host_atom_Å": 0.3, "the_cell's_moment_μB": 1, "moment_on_the_guest_μB": 0.2, "highest_filled_orbital": {"eV": 0.28, "percent_on_the_guest": 24}, "lowest_empty_orbital": {"eV": 0.58, "percent_on_the_guest": 28}}, "+1": {"nearest_atoms_Å": {"As": [2.4], "Se": [2.45, 2.62, 3.02]}, "largest_move_of_a_host_atom_Å": 0.38, "the_cell's_moment_μB": 0, "highest_filled_orbital": {"eV": -0.07, "percent_on_the_guest": 15}, "lowest_empty_orbital": {"eV": 1.46, "percent_on_the_guest": 4}}, "-1": {"nearest_atoms_Å": {"As": [2.39], "Se": [2.48, 2.99, 3.09]}, "largest_move_of_a_host_atom_Å": 0.86, "the_cell's_moment_μB": 0, "highest_filled_orbital": {"eV": 0.62, "percent_on_the_guest": 8}, "lowest_empty_orbital": {"eV": 1.51, "percent_on_the_guest": 1}}, "-3": {"nearest_atoms_Å": {"Se": [2.41, 2.44], "As": [3.14, 3.28]}, "largest_move_of_a_host_atom_Å": 2.24, "the_cell's_moment_μB": 0, "highest_filled_orbital": {"eV": 0.42, "percent_on_the_guest": 4}, "lowest_empty_orbital": {"eV": 1.61, "percent_on_the_guest": 1}}}}, "HSE06": {"moments_and_shares": "Hirshfeld's and Voronoi's, in our DFT code", "by_charge": {"+3": {"nearest_atoms_Å": {"Se": [2.52, 2.52, 2.53, 2.53, 3.07, 3.07]}, "the_cell's_moment_μB": 0, "highest_filled_orbital": {"eV": -0.2, "percent_on_the_guest": 1}, "lowest_empty_orbital": {"eV": 1.04, "percent_on_the_guest": 18}}, "+1": {"nearest_atoms_Å": {"As": [2.43], "Se": [2.44, 2.64, 3.06]}, "the_cell's_moment_μB": 0, "highest_filled_orbital": {"eV": -0.11, "percent_on_the_guest": 8}, "lowest_empty_orbital": {"eV": 2.03, "percent_on_the_guest": 3}}, "-1": {"nearest_atoms_Å": {"As": [2.44], "Se": [2.44, 3.0, 3.08]}, "largest_move_of_a_host_atom_Å": 0.89, "the_cell's_moment_μB": 0, "highest_filled_orbital": {"eV": 0.77, "percent_on_the_guest": 7}, "lowest_empty_orbital": {"eV": 2.08, "percent_on_the_guest": 1}}, "-3": {"nearest_atoms_Å": {"Se": [2.41, 2.44], "As": [3.19, 3.27]}, "largest_move_of_a_host_atom_Å": 2.27, "the_cell's_moment_μB": 0, "highest_filled_orbital": {"eV": 0.51, "percent_on_the_guest": 2}, "lowest_empty_orbital": {"eV": 2.19, "percent_on_the_guest": 0}}}}, "DD-RSH-CAM": {"moments_and_shares": "Hirshfeld's and Voronoi's, in our DFT code", "by_charge": {"+3": {"nearest_atoms_Å": {"Se": [2.52, 2.52, 2.53, 2.53, 3.07, 3.07]}, "largest_move_of_a_host_atom_Å": 0.34, "the_cell's_moment_μB": 0, "highest_filled_orbital": {"eV": -0.21, "percent_on_the_guest": 1}, "lowest_empty_orbital": {"eV": 1.12, "percent_on_the_guest": 16}}, "+2": {"nearest_atoms_Å": {"Se": [2.55, 2.55, 2.67, 2.67, 3.05, 3.05]}, "largest_move_of_a_host_atom_Å": 0.27, "the_cell's_moment_μB": 1, "moment_on_the_guest_μB": 0.2, "highest_filled_orbital": {"eV": 0.13, "percent_on_the_guest": 12}, "lowest_empty_orbital": {"eV": 1.02, "percent_on_the_guest": 18}}, "+1": {"nearest_atoms_Å": {"As": [2.45], "Se": [2.45, 2.66, 3.06]}, "the_cell's_moment_μB": 0, "highest_filled_orbital": {"eV": -0.13, "percent_on_the_guest": 6}, "lowest_empty_orbital": {"eV": 2.17, "percent_on_the_guest": 3}}, "-1": {"nearest_atoms_Å": {"As": [2.45], "Se": [2.46, 3.0, 3.08]}, "largest_move_of_a_host_atom_Å": 0.89, "the_cell's_moment_μB": 0, "highest_filled_orbital": {"eV": 0.79, "percent_on_the_guest": 8}, "lowest_empty_orbital": {"eV": 2.21, "percent_on_the_guest": 1}}, "-3": {"nearest_atoms_Å": {"Se": [2.42, 2.45], "As": [3.21, 3.29]}, "largest_move_of_a_host_atom_Å": 2.27, "the_cell's_moment_μB": 0, "highest_filled_orbital": {"eV": 0.5, "percent_on_the_guest": 2}, "lowest_empty_orbital": {"eV": 2.32, "percent_on_the_guest": 0}}}}}, "structure": {"host": {"relaxed_in": "r²SCAN+rVV10", "relaxed_by": "our DFT code", "cell": {"a": 4.322, "b": 9.996, "c": 12.807, "beta": 109.2}, "sites": [["As", "4e", 0.108, 0.1757, 0.4892], ["As", "4e", 0.3747, 0.1973, 0.7645], ["Se", "4e", 0.1281, 0.6193, 0.5974], ["Se", "4e", 0.3178, 0.0911, 0.3468], ["Se", "4e", 0.4401, 0.702, 0.3782]], "starting_structure": "a measured one from the Crystallography Open Database"}, "defect_in_r²SCAN+rVV10": {"supercell_vectors_Å": [[0.0, 9.996, 0.0], [0.104, 0.0, 12.094], [12.967, 0.0, 0.006]], "the_16_nearest_atoms_from_the_guest_by_charge_Å": {"+3": [["Se", 1.85, 1.1, -1.34], ["Se", -1.85, -1.1, 1.34], ["Se", -0.33, 2.16, 1.33], ["Se", 0.33, -2.16, -1.32], ["Se", 2.53, -1.24, 1.2], ["Se", -2.54, 1.24, -1.19], ["As", 0.16, 2.04, -2.99], ["As", -0.16, -2.05, 3.0], ["As", -1.83, 3.34, -0.26], ["As", 1.84, -3.34, 0.26], ["As", 2.54, 3.16, -0.13], ["As", -2.54, -3.16, 0.14], ["Se", -0.26, 4.15, -1.93], ["Se", 0.26, -4.15, 1.93], ["Se", 1.92, 0.88, 4.14], ["Se", -1.93, -0.89, -4.13]], "+2": [["Se", 1.87, 1.12, -1.33], ["Se", -1.87, -1.12, 1.33], ["Se", -0.35, 2.24, 1.39], ["Se", 0.35, -2.24, -1.39], ["Se", 2.5, -1.25, 1.19], ["Se", -2.51, 1.24, -1.2], ["As", 0.2, 2.01, -2.99], ["As", -0.2, -2.01, 2.99], ["As", -1.85, 3.35, -0.25], ["As", 1.84, -3.36, 0.24], ["As", 2.54, 3.18, -0.15], ["As", -2.54, -3.18, 0.15], ["Se", 0.26, -4.11, 1.93], ["Se", -0.27, 4.11, -1.93], ["Se", 1.92, 0.91, 4.13], ["Se", -1.92, -0.9, -4.13]], "+1": [["As", 1.68, -1.7, 0.24], ["Se", -1.39, 1.38, -1.47], ["Se", -1.55, -0.9, 1.91], ["Se", 1.14, 2.36, 1.49], ["Se", -1.53, -2.71, -1.55], ["As", -3.03, -1.77, 0.13], ["Se", 3.11, 1.25, -1.27], ["As", 1.45, -1.38, -3.18], ["As", 0.37, 2.25, -3.03], ["Se", 3.17, -0.87, 1.89], ["As", -1.89, 3.43, -0.23], ["Se", 0.86, -3.74, 1.19], ["As", -0.65, -2.93, 2.9], ["Se", -3.19, 2.31, 1.48], ["As", 2.57, 3.35, -0.22], ["Se", 2.89, -2.65, -1.61]], "-1": [["As", 1.19, -1.97, 0.65], ["Se", -1.87, 1.32, -0.94], ["Se", 0.73, 2.1, 2.01], ["Se", 2.74, 1.19, -0.79], ["Se", -1.54, -1.21, 2.43], ["As", 1.27, -1.34, -2.65], ["As", -0.1, 2.2, -2.48], ["Se", -1.87, -2.83, -1.03], ["Se", 2.6, -0.98, 2.32], ["As", -3.17, -1.82, 0.77], ["As", 2.1, 3.23, 0.34], ["Se", 2.7, -2.59, -1.17], ["As", -2.28, 3.35, 0.35], ["Se", 0.52, 4.15, -1.25], ["As", -3.28, -1.55, -2.59], ["Se", -1.74, -0.61, -4.25]], "-3": [["Se", 1.69, 0.57, 1.61], ["Se", -1.64, -0.15, -1.8], ["As", -2.0, -0.47, 2.38], ["As", 1.03, -2.86, 1.23], ["Se", 0.45, 2.8, -1.66], ["Se", 2.86, -0.48, -1.84], ["Se", -1.79, -2.67, 1.5], ["As", -0.21, -1.27, -3.34], ["As", 1.97, -1.38, 2.91], ["Se", -3.68, 0.52, 0.88], ["Se", -1.78, 3.8, 1.05], ["Se", 0.46, 0.8, -4.44], ["As", -4.29, -1.44, -0.32], ["Se", 2.48, 3.73, 0.93], ["Se", 0.47, 2.31, 4.09], ["Se", 3.62, -2.92, 1.1]]}}}, "notes": {"on all the methods": ["Charges from +3 to −3 were calculated, in a supercell of 60 atoms whose images lie 10.0 Å apart. There, at one mean-value k-point, away from Γ, VASP relaxed 195 defect structures with PBEsol, and then, with r²SCAN+rVV10, the best at each charge that the defect held. A relaxation stops, often at its first step in the second functional, once it is predicted to gain under 4 meV more in the first or 8 meV in the second (16 after its first step), and that gain is counted. One that runs out of steps may have up to 50 meV left. The size correction (after Kumagai and Oba) uses a static permittivity of 7.4 to 14.9 by axis. Of the structures in PBEsol, 120 began from random places, at charges of +3, +2, +1, 0 and −1, and 19 of these came to no usable end. An earlier best structure at each such charge was also relaxed further in PBEsol, towards a tolerance of 0.2 meV. Where PBEsol left other forms near the best there, the lowest few were relaxed in r²SCAN+rVV10 too. Last, eight in PBEsol began from the best structure of a nearby charge. That stage found no clearly lower state that is counted. Since the first supercell's size can decide between close structures, four more of them, at charges of +1 and −1, were relaxed in r²SCAN+rVV10 in a larger one too. No clearly lower state came of that. After all that, two more structures were supplied, since other runs of ours suggested a lower state or a further stable charge. At −2 and −3 there were two that we had reached by relaxations, at this charge or others, from a structure that our searches by DFT had found for another guest in this crystal. Each was relaxed in r²SCAN+rVV10 in the first supercell and, if it was sound there, in the larger one, which decides. At −2 and −3 it gave the only state that the defect holds by itself in r²SCAN+rVV10. This study's search in PBEsol hadn't reached −2 and −3. Each form that we had reached so was also tried in PBEsol at any nearby charge where it seemed promising, and only the best were supplied.", "But for what was supplied, only its likeliest places and some random ones were calculated, so a lower one may have been missed.", "A guest that takes a host atom's site, and leaves that atom between the others, can count as this defect too, but the search often misses such forms. The values aren't compared with those of the two as separate defects, which may cost less.", "At a charge of −3 it has pushed one As so far that it may have taken that atom's site, and left that atom as the interstitial. The two may then cost less apart.", "Only the nearest neighbours are listed, so longer bonds may be left out.", "Every value leaves out spin–orbit coupling, which in r²SCAN+rVV10 hardly changes the host's gap. It is strong in the 5d shell of Au, so any level or spin that involves that shell is less sure.", "The host was relaxed with its symmetry kept. On a coarser k-mesh that both codes took, VASP's gap with the supercell's PAW files differs from our DFT code's in HSE06 by −0.006 eV (−0.3%), and in DD-RSH-CAM by +0.011 eV (+0.5%).", "DD-RSH-CAM's share of exact exchange comes from the electronic permittivity in r²SCAN, and wasn't made self-consistent. Fitted to the screening in the random-phase approximation on r²SCAN's bands, its inverse range is 1.20 Å⁻¹.", "The search can still miss a lower structure. In 91 settled defects of a random sample, twelve further random starting structures at each charge that they held lowered the least energy at some Fermi level by over 0.1 eV in 11, in r²SCAN's first supercell. The median of those falls was 0.4 eV (17% of the gap), and the largest 1.9 eV. Counting unstable charges too, 27 of 424 states fell by over 0.1 eV. This record's search had one more round than was tested there, and how often that still misses a structure wasn't measured.", "To scale any error here, 0.1 eV is 5% of this crystal's gap in HSE06. The tests and other runs of ours that the methods' notes cite mostly used earlier builds of the programs."], "on r²SCAN+rVV10": ["Aligned by the mean electrostatic potential, HSE06's valence-band top lies 0.25 eV below r²SCAN+rVV10's, and its conduction-band bottom 0.26 eV above r²SCAN+rVV10's, whose gap is 1.48 eV with the supercell's settings. Unless it is said below, a deep level stays put while those edges move, so its depth changes by that edge's shift.", "With r²SCAN+rVV10, VASP also relaxed the states that are stable or nearly so in a larger supercell, of 120 atoms whose images lie 15.7 Å apart, and corrected them likewise. That changed their energies by +0.09 eV at +3, +0.03 eV at +2, −0.03 eV at +1, +0.02 eV at 0, +0.03 eV at −1, +0.03 eV at −2 and −0.01 eV at −3. In that cell they and the perfect crystal were last relaxed with four k-points in place of one, which by itself changed their energies by up to 0.09 eV, except that a state with a trapped or a widely spread carrier kept one, and takes that change from a state without it. The results include those changes, while the structures and the relaxation that follows a capture are the first cell's. Any other charge takes the change of the nearest one that was repeated. Counting from the valence-band top, the first cell alone gave (+3/+2) at 0.13 eV; (+2/+1) at 0.19 eV; (+1/−1) at 1.42 eV; (−1/−3) at 1.79 eV.", "The level (+1/−1) takes more than one electron at once (negative U), and there the charge 0 lies 0.32 eV higher. The level (−1/−3) takes more than one electron at once (negative U), and there the charge −2 lies 0.33 eV higher.", "At a charge of +3, it has 6 Se at 2.54 to 3.07 Å. At a charge of +2, with one unpaired electron and 50% of the atoms' spin on one Au and two Se, it has 6 Se at 2.55 to 3.04 Å. At a charge of +1, it has 1 As at 2.40 Å and 2 Se at 2.45 to 2.62 Å. At a charge of −1, it has 1 As at 2.39 Å and 1 Se at 2.48 Å, and one Se atom has moved 0.9 Å away from it. At a charge of −3, it has 2 Se at 2.41 to 2.44 Å, and one As atom has moved 2.2 Å away from it.", "From its element at 0 K, whatever else that would form, it costs 0.04 eV less.", "The following capture's numbers are only for information, and aren't settled, since a carrier has a wide orbital, which so small a cell confines. At a charge of −1 the defect can capture a hole from the valence-band top, which frees 1.13 eV. The atoms then move, by 12.8 amu^½ Å in mass-weighted distance. Any error in HSE06's gap passes into these energies. This capture is at the level (0/−1), 1.13 eV above the valence-band top and 0.87 eV below the conduction-band bottom. That isn't among the levels above, since the state at a charge of 0 misses being stable by 0.32 eV where it comes nearest. In that state, with one unpaired electron and 45% of the atoms' spin on three Se and one As, it has 1 As at 2.40 Å and 2 Se at 2.47 to 2.69 Å.", "At a charge of +3 and −1 at least one starting structure didn't settle, or moved atoms too far out for this cell, and is left out. Where Au has a partly filled d or f shell, its levels are less sure, since r²SCAN misplaces such a shell. That near the valence-band top, and at so high a charge, (+3/+2) and (+2/+1) may not lie in the gap at all, given the error of the correction for the cell's size. That near the conduction-band bottom, and at so high a charge, (−1/−3) may not lie in the gap at all, given the error of the correction for the cell's size. The study stops at a charge of −3, though the defect may have room for more electrons. So a level may be missing, and the formation energy too high where the Fermi level is high.", "With the Fermi level less than 0.13 eV above the valence-band top its energy is below zero, so it would form until it had pushed the Fermi level back.", "The size correction reaches 1.5 eV in the first supercell, so the energy at a charge of +3 is less sure. The level (+3/+2) lies inside r²SCAN's own valence band, and would leave the gap if it moved with that edge to HSE06's. The level (+2/+1) lies inside r²SCAN's own valence band, and would leave the gap if it moved with that edge to HSE06's. The level (−1/−3) lies inside r²SCAN's own conduction band, and would leave the gap if it moved with that edge to HSE06's. The charge +2 is stable by only 0.04 eV, which is within this method's error, so it may not be stable at all.", "The chemical potentials rest on energies at 0 K in r²SCAN+rVV10, by our DFT code, of the elements, the host and any competing phases, each relaxed within its symmetry and searched for lower magnetic states in small cells. Those phases were picked from lists of known and predicted crystals by earlier calculations and learned potentials' estimates, so one may have been missed. Unmeasured cells that seem to be only the host with a little of the guest weren't counted.", "The potentials depend on a compound of which our lists have no measured structure. If it isn't really so stable, the defect would usually cost less."], "on HSE06": ["Our DFT code then relaxed the perfect cell and seven of the defect's structures in HSE06, on the same lattice but without dispersion forces. The perfect cell's atoms moved by up to 0.03 Å, which gained 0.11 eV, and the defect's structures were given the same moves beforehand. The valence-band top and the gap of 2.04 eV are HSE06's by our DFT code for the crystal's own cell, whose atoms were relaxed likewise, but on a k-mesh and with its symmetry kept. That widened the gap by 0.04 eV.", "At each structure's end our DFT code searched for a lower electronic state, with the net spin free. The atoms were held in that search, so it can miss a state that is lower only once they have moved. For the states that count it found none more than 0.03 eV lower.", "Last, this hybrid relaxed the defect straight from each supplied structure. At −2 and −3 that gave the state that counts, whose gain on relaxing is from there.", "With r²SCAN+rVV10, VASP also relaxed the states that are stable or nearly so in a larger supercell, of 120 atoms whose images lie 15.7 Å apart, and corrected them likewise. That changed their energies by +0.09 eV at +3, +0.03 eV at +2, −0.03 eV at +1, +0.02 eV at 0, +0.03 eV at −1, +0.03 eV at −2 and −0.01 eV at −3. In that cell they and the perfect crystal were last relaxed with four k-points in place of one, which by itself changed their energies by up to 0.09 eV, except that a state with a trapped or a widely spread carrier kept one, and takes that change from a state without it. HSE06 wasn't run in that cell, and its energies at those charges are given the same changes. Any other charge takes the change of the nearest one that was repeated.", "As the Fermi level rises through the gap, the defect's charge goes from +3 to +1, then −1, then −3. (+3/+1) lies 0.02 eV above the valence-band top and 2.02 eV below the conduction-band bottom. It takes more than one electron at once, but there the charge +2 lies 0.02 eV higher, so near that a negative U isn't shown. (+1/−1) lies 1.57 eV above the valence-band top and 0.47 eV below the conduction-band bottom. It takes more than one electron at once (negative U), and there the charge 0 lies 0.12 eV higher. (−1/−3) lies 1.85 eV above the valence-band top and 0.18 eV below the conduction-band bottom. It takes more than one electron at once (negative U), and there the charge −2 lies 0.37 eV higher.", "Counting from the valence-band top, the study from r²SCAN+rVV10's energies, in HSE06's gap of 2.00 eV on r²SCAN's structure, has (+3/+2) at 0.07 eV; (+2/+1) at 0.14 eV; (+1/−1) at 1.45 eV; (−1/−3) at 1.77 eV.", "At a charge of +3, it has 6 Se at 2.52 to 3.07 Å. At a charge of +1, it has 1 As at 2.43 Å and 2 Se at 2.44 to 2.64 Å. At a charge of −1, it has 1 As at 2.44 Å and 1 Se at 2.44 Å, and one Se atom has moved 0.9 Å away from it. At a charge of −3, it has 2 Se at 2.41 to 2.44 Å, and one As atom has moved 2.3 Å away from it.", "The defect's own relaxation in HSE06 gained 0.05 eV at +3, 0.02 eV at +2, 0.03 eV at +1, 0.05 eV at 0, 0.04 eV at −1, 0.03 eV at −2 and 0.04 eV at −3.", "The following capture's numbers are only for information, and aren't settled, since one of its two states isn't counted as stable. At a charge of −1 the defect can capture a hole from the valence-band top, which frees 1.45 eV. The atoms then move, by 12.3 amu^½ Å in mass-weighted distance, and give 0.47 eV to phonons, so the emission peaks at 0.98 eV. Of that relaxation, 0.03 eV is the correction for the cell's size, mostly for the ions' polarisation beyond it. The motion and its forces are only those within the cell. By the forces that set off that motion, the phonons' mean energy is 14 meV, and so the Huang–Rhys factor is 33. That makes the band 0.19 eV wide at half its height in the cold, and 0.37 eV at 300 K. The two states' parabolas cross 0.52 eV up, which is the classical barrier to capture without light. Any error in HSE06's gap passes into these energies. This capture is at the level (0/−1), 1.45 eV above the valence-band top and 0.58 eV below the conduction-band bottom. That isn't among the levels above, since the state at a charge of 0 misses being stable by 0.12 eV where it comes nearest. In that state, with one unpaired electron and 44% of the atoms' spin on two Se and one As, it has 1 As at 2.44 Å and 2 Se at 2.46 to 2.74 Å.", "At a charge of +3 and −1 at least one starting structure didn't settle, or moved atoms too far out for this cell, and is left out. Where Au has a partly filled d or f shell, its levels are less sure, since its starting structures and spins come mostly from semilocal functionals, and a hybrid too can misplace such a shell. That near the valence-band top, and at so high a charge, (+3/+1) may not lie in the gap at all, given the error of the correction for the cell's size. That near the conduction-band bottom, and at so high a charge, (−1/−3) may not lie in the gap at all, given the error of the correction for the cell's size. The study stops at a charge of −3, though the defect may have room for more electrons. So a level may be missing where the Fermi level is high."], "on DD-RSH-CAM": ["Our DFT code then relaxed the perfect cell and seven of the defect's structures in DD-RSH-CAM, on the same lattice but without dispersion forces. The perfect cell's atoms moved by up to 0.03 Å, which gained 0.12 eV, and the defect's structures were given the same moves beforehand. The valence-band top and the gap of 2.16 eV are DD-RSH-CAM's by our DFT code for the crystal's own cell, whose atoms were relaxed likewise, but on a k-mesh and with its symmetry kept. That widened the gap by 0.04 eV. DD-RSH-CAM's share of exact exchange falls from 100% at short range to 11% at long range, which is the inverse of the crystal's electronic permittivity, and is half way between at 0.4 Å.", "At each structure's end our DFT code searched for a lower electronic state, with the net spin free. The atoms were held in that search, so it can miss a state that is lower only once they have moved. For the states that count it found none more than 0.03 eV lower.", "Last, this hybrid relaxed the defect straight from each supplied structure. At −2 and −3 that gave the state that counts, whose gain on relaxing is from there.", "With r²SCAN+rVV10, VASP also relaxed the states that are stable or nearly so in a larger supercell, of 120 atoms whose images lie 15.7 Å apart, and corrected them likewise. That changed their energies by +0.09 eV at +3, +0.03 eV at +2, −0.03 eV at +1, +0.02 eV at 0, +0.03 eV at −1, +0.03 eV at −2 and −0.01 eV at −3. In that cell they and the perfect crystal were last relaxed with four k-points in place of one, which by itself changed their energies by up to 0.09 eV, except that a state with a trapped or a widely spread carrier kept one, and takes that change from a state without it. DD-RSH-CAM wasn't run in that cell, and its energies at those charges are given the same changes. Any other charge takes the change of the nearest one that was repeated.", "As the Fermi level rises through the gap, the defect's charge goes from +3 to +2, then +1, then −1, then −3. (+3/+2) lies 0.01 eV above the valence-band top and 2.15 eV below the conduction-band bottom. (+2/+1) lies 0.02 eV above the valence-band top and 2.13 eV below the conduction-band bottom. (+1/−1) lies 1.65 eV above the valence-band top and 0.51 eV below the conduction-band bottom. It takes more than one electron at once (negative U), and there the charge 0 lies 0.11 eV higher. (−1/−3) lies 1.92 eV above the valence-band top and 0.23 eV below the conduction-band bottom. It takes more than one electron at once (negative U), and there the charge −2 lies 0.39 eV higher.", "Counting from the valence-band top, the study from r²SCAN+rVV10's energies, in HSE06's gap of 2.0 eV, has (+3/+2) at 0.07 eV; (+2/+1) at 0.14 eV; (+1/−1) at 1.45 eV; (−1/−3) at 1.77 eV. That puts (+3/+2) 1.93 eV, (+2/+1) 1.86 eV, (+1/−1) 0.54 eV and (−1/−3) 0.23 eV below HSE06's conduction-band bottom.", "At a charge of +3, it has 4 Se at 2.52 Å. At a charge of +2, with one unpaired electron and 64% of the atoms' spin on one Au and four Se, it has 6 Se at 2.55 to 3.05 Å. At a charge of +1, it has 1 As at 2.45 Å and 2 Se at 2.45 to 2.66 Å. At a charge of −1, it has 1 As at 2.45 Å and 1 Se at 2.46 Å, and one Se atom has moved 0.9 Å away from it. At a charge of −3, it has 2 Se at 2.42 to 2.45 Å, and one As atom has moved 2.3 Å away from it.", "The defect's own relaxation in DD-RSH-CAM gained 0.04 eV at +3, 0.02 eV at +2, 0.03 eV at +1, 0.05 eV at 0, 0.04 eV at −1, 0.04 eV at −2 and 0.04 eV at −3.", "The following capture's numbers are only for information, and aren't settled, since one of its two states isn't counted as stable. At a charge of −3 the defect can capture a hole from the valence-band top, which frees 1.53 eV. The atoms then move, by 8.1 amu^½ Å in mass-weighted distance, and give 0.35 eV to phonons, so the emission peaks at 1.18 eV. By the forces that set off that motion, the phonons' mean energy is 10 meV, and so the Huang–Rhys factor is 34. That makes the band 0.14 eV wide at half its height in the cold, and 0.32 eV at 300 K. The two states' parabolas cross 0.99 eV up, which is the classical barrier to capture without light. Any error in DD-RSH-CAM's gap passes into these energies. This capture is at the level (−2/−3), 1.53 eV above the valence-band top and 0.63 eV below the conduction-band bottom. That isn't among the levels above, since the state at a charge of −2 misses being stable by 0.39 eV where it comes nearest. In that state, with one unpaired electron and 49% of the atoms' spin on one As and one Se, it has 2 Se at 2.45 Å and 1 As at 2.77 Å, and one As atom has moved 1.9 Å away from it.", "At a charge of +3 and −1 at least one starting structure didn't settle, or moved atoms too far out for this cell, and is left out. Where Au has a partly filled d or f shell, its levels are less sure, since its starting structures and spins come mostly from semilocal functionals, and a hybrid too can misplace such a shell. That near the valence-band top, and at so high a charge, (+3/+2) and (+2/+1) may not lie in the gap at all, given the error of the correction for the cell's size. That near the conduction-band bottom, and at so high a charge, (−1/−3) may not lie in the gap at all, given the error of the correction for the cell's size. The study stops at a charge of −3, though the defect may have room for more electrons. So a level may be missing where the Fermi level is high.", "The charge +2 is stable by only 0.01 eV, which is within this method's error, so it may not be stable at all."]}, "run_times": ["HSE06 single point, with a search for lower states, in our DFT code, 2 runs (60 to 61 atoms): 343 to 424 s each on 8 vCPUs (AMD EPYC, Intel Xeon).", "HSE06 relaxation, with a search for lower states, in our DFT code, 6 runs (60 to 61 atoms): 377 to 1,262 s each on 8 vCPUs (AMD EPYC, Intel Xeon).", "HSE06 band edges of the host in our DFT code, 2 runs (20 atoms): 47 to 55 s each on 16 vCPUs (AMD EPYC, Intel Xeon).", "HSE06 relaxation of the host's own cell in our DFT code (20 atoms): 133 s on 8 vCPUs (Intel Xeon).", "DD-RSH-CAM single point, with a search for lower states, in our DFT code (60 atoms): 515 s on 8 vCPUs (AMD EPYC).", "DD-RSH-CAM relaxation, with a search for lower states, in our DFT code, 6 runs (60 to 61 atoms): 848 to 3,024 s each on 8 vCPUs (AMD EPYC, Intel Xeon).", "DD-RSH-CAM band edges of the host in our DFT code, 2 runs (20 atoms): 36 to 51 s each on 16 vCPUs (AMD EPYC).", "DD-RSH-CAM relaxation of the host's own cell in our DFT code (20 atoms): 84 s on 8 vCPUs (AMD EPYC).", "HSE06 relaxation, with a search for lower states, in our DFT code, 2 runs (61 atoms): 17 to 21 s each on one H100.", "DD-RSH-CAM relaxation, with a search for lower states, in our DFT code, 2 runs (61 atoms): 27 to 32 s each on one H100.", "DD-RSH-CAM single point, with a search for lower states, in our DFT code (61 atoms): 25 s on one H100.", "HSE06 single point of a reference in our DFT code (1 atoms): 9 s on 8 vCPUs (AMD EPYC).", "r²SCAN+rVV10 single point, with a search for lower states, in our DFT code, 6 runs (60 to 61 atoms): 83 to 263 s each on 8 vCPUs (AMD EPYC, AMD EPYC 9755, Intel Xeon).", "r²SCAN+rVV10 single point of a reference in our DFT code (1 atoms): 4 s on 8 vCPUs (AMD EPYC).", "G₀W₀ of the host in our DFT code (20 atoms): 68 s on 16 vCPUs (Intel Xeon).", "G₀W₀ of a doped supercell in our DFT code, 2 runs (61 atoms): 186 to 191 s each on 16 vCPUs (AMD EPYC)."]}